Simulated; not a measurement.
{"formula": "MgMn2S4", "space_group": "I4_1/amd", "property": "plasma frequency and Fermi velocity", "method": {"name": "r²SCAN", "program": "The DFT code and BoltzTraP2 26.3.1", "known_error": "In our tests on 28 metals, its plasma frequencies missed the measured ones by 13% in the median and were mostly too high, most of all in the magnets Fe and FeSn, at 1.7 and 2.6 times the measured."}, "notes": ["BoltzTraP2 interpolated the bands from 865 irreducible k-points. The sums over the Fermi surface are at 300 K, without spin–orbit coupling. The plasma frequency is Drude's, unscreened. All electrons are taken to have one mean free path λ, which isn't calculated. Correlations that make electrons heavier are left out.", "These are the figures of the magnetic order that is given, and can change much with that order.", "The remaining notes are on the crystal's structure and ground state.", "Without a U, r²SCAN can turn an insulating sulfide or selenide with moments into a metal, as r²SCAN did GaV₄S₈ in our tests, though most such metals had no gap in HSE06 either.", "r²SCAN can give a metal moments that are too large, or that the real one lacks, and can choose the wrong order."], "caution": "The crystal's structure or ground state is in some doubt; see the notes after the results.", "values": {"plasma_frequency_eV": 1.66, "rms_fermi_velocity_1e5_m_per_s": 2.72, "resistivity_times_mean_free_path_1e-16_ohm_m2": 52.7, "lowest_plasma_frequency_eV": 1.61, "highest_plasma_frequency_eV": 1.69, "resistivity_times_mean_free_path_along_best_axis_1e-16_ohm_m2": 48.8, "resistivity_times_mean_free_path_along_worst_axis_1e-16_ohm_m2": 62.5}, "structure": {"origin_choice": 2, "cell": {"a": 7.478, "c": 9.647}, "sites": [["Mg", "4a", 0, 0.75, 0.125], ["Mn", "8d", 0, 0, 0.5], ["S", "16h", 0, 0.0268, 0.2567]], "relaxed_in": "r²SCAN", "starting_structure": "a calculated one from the Materials Project"}, "ground_state": {"method": "r²SCAN", "program": "dft", "energy_above_hull_meV_per_atom": 61, "magnetic_order": "antiferromagnetic"}, "notes_on_the_results": {"notes": ["The plasma frequency is 1.69 eV in the ab plane and 1.61 along c, with a root mean square of 1.66. On their own k-mesh, these sums have 0.28 states per eV and atom at the Fermi level.", "The resistivity times λ is 48.8 × 10⁻¹⁶ Ω m² in the ab plane and 62.5 along c, with a harmonic mean of 52.7.", "The remaining notes are on the crystal's structure and ground state.", "The crystal's relaxation began in space group Fd-3m with 14 atoms in the primitive cell, and didn't keep that symmetry.", "Another structure of this formula, one from the Materials Project in space group Imma, lies 19 meV per atom below the crystal.", "Against the structure on which the magnetic orders were first compared, the lowest one's relaxation strains the crystal by up to 6.5% and shifts atoms by up to 0.06 Å."]}, "run_times": {"this_property": ["r²SCAN single point with band energies, 8 runs (14 atoms, 7×7×7 k-mesh, spin-polarised): from 19 s (bands at 64 k-points) to 56 s (bands at 320 k-points) on 16 vCPUs, summing to 4.5 min.", "BoltzTraP2, band interpolation and Boltzmann transport, 4 runs (14 atoms, 8 bands): from 3 s (64 irreducible k-points) to 6 s (865 irreducible k-points) on 4 vCPUs (AMD EPYC), summing to 15 s.", "Together these used 73 vCPU-minutes."]}}